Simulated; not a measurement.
{"series": "on bare Mo(110): TiCl₄ loses one Cl after another, the first as it arrives from the gas", "what_changes": "the number of ligands already lost", "about": "These values are gathered from the members' own records, and the series may have further members that aren't given here. A pair of members is compared in the methods that have both. The methods disagree on it if two put it in opposite orders, each by more than any stated margin, and it's otherwise too close to tell if one is within that margin. Signs are counted likewise. A percentage is null where the mean size is within the margin. Agreement between methods doesn't show that they're right.", "quantities": [{"quantity": "the barrier from the lowest earlier minimum on the surface to the saddle, in eV", "methods_and_checks": [{"for": ["0"], "about": "Plane-wave PAW DFT on slabs in the DFT code, with no zero-point terms. A learned potential proposed the structures, r²SCAN+rVV10 converged them, and any other method is a single point on those. This sort of step missed our check against measurements. Against 10 barriers from the gas to the dissociation of H₂, CH₄ and NH₃ on elemental metals, derived from experiments, r²SCAN+rVV10 was off by 0.34 eV on average (55% of their mean size), and too low in 9. Of 24 differences over 0.3 eV between those cases, r²SCAN+rVV10 had the right sign in 24, and was off by 0.26 eV (35%) on average. Most of the references are for a rigid face, where ours relaxes. That of H₂ on Ru is on the way in from the gas, where ours is a later saddle. No precursor was checked. RPBE has no dispersion term, so can put a state that dispersion binds, as it does a large adsorbed molecule, far too high. The methods' agreement is therefore also counted without it."}, {"for": ["1", "2"], "about": "Plane-wave PAW DFT on slabs in the DFT code, with no zero-point terms. A learned potential proposed the structures, r²SCAN+rVV10 converged them, and any other method is a single point on those. This sort of step hasn't been checked against measurements. Where 17 of our saddles' energies from the gas were set against experiments, mostly for small molecules on silicon and metals, r²SCAN+rVV10 was off by 0.38 eV on average (70% of their mean size), and too low in 16. On the same structures the error was 0.30 eV (55%) in rev-vdW-DF2, 0.28 eV (51%) in RPBE. RPBE has no dispersion term, so can put a state that dispersion binds, as it does a large adsorbed molecule, far too high. The methods' agreement is therefore also counted without it."}], "members": [{"member": "0", "note": "A path with no barrier was found. "}, {"member": "1", "note": "Its own record lists a doubt. It counts from a metastable form of the surface, which other members may not.", "r²SCAN+rVV10": 0.03, "rev-vdW-DF2": 0.03, "RPBE": 0.01}, {"member": "2", "note": "Its own record lists a doubt.", "r²SCAN+rVV10": 0.42, "rev-vdW-DF2": 0.39, "RPBE": 0.51}], "agreement": {"margin": 0.03, "all methods but RPBE": {"on_each_member's_sign": {"agree": 1, "disagree": 0, "too_close_to_tell": 1}, "on_each_pair's_order": {"agree": 1, "disagree": 0}}, "all methods": {"on_each_member's_sign": {"agree": 1, "disagree": 0, "too_close_to_tell": 1}, "on_each_pair's_order": {"agree": 1, "disagree": 0}}, "rev-vdW-DF2 against r²SCAN+rVV10": {"on_each_member's_sign": {"agree": 1, "disagree": 0, "too_close_to_tell": 1}, "on_each_pair's_order": {"agree": 1, "disagree": 0}, "mean_difference": -0.015, "mean_absolute_difference_as_percent_of_the_mean_size": 6.7, "mean_absolute_difference_in_changes_between_members_as_percent_of_their_mean_size": 7.7}, "RPBE against r²SCAN+rVV10": {"on_each_member's_sign": {"agree": 1, "disagree": 0, "too_close_to_tell": 1}, "on_each_pair's_order": {"agree": 1, "disagree": 0}, "mean_difference": 0.035, "mean_absolute_difference_as_percent_of_the_mean_size": 24.4, "mean_absolute_difference_in_changes_between_members_as_percent_of_their_mean_size": 28.2}}}, {"quantity": "the largest rise on the whole way from the reactants to the products, any desorption included, in eV", "methods_and_checks": [{"for": ["0"], "about": "Plane-wave PAW DFT on slabs in the DFT code, with no zero-point terms. A learned potential proposed the structures, r²SCAN+rVV10 converged them, and any other method is a single point on those. This sort of step missed our check against measurements. Against 10 barriers from the gas to the dissociation of H₂, CH₄ and NH₃ on elemental metals, derived from experiments, r²SCAN+rVV10 was off by 0.34 eV on average (55% of their mean size), and too low in 9. Of 24 differences over 0.3 eV between those cases, r²SCAN+rVV10 had the right sign in 24, and was off by 0.26 eV (35%) on average. Most of the references are for a rigid face, where ours relaxes. That of H₂ on Ru is on the way in from the gas, where ours is a later saddle. No precursor was checked. RPBE has no dispersion term, so can put a state that dispersion binds, as it does a large adsorbed molecule, far too high. The methods' agreement is therefore also counted without it."}, {"for": ["1", "2"], "about": "Plane-wave PAW DFT on slabs in the DFT code, with no zero-point terms. A learned potential proposed the structures, r²SCAN+rVV10 converged them, and any other method is a single point on those. This sort of step hasn't been checked against measurements. Where 17 of our saddles' energies from the gas were set against experiments, mostly for small molecules on silicon and metals, r²SCAN+rVV10 was off by 0.38 eV on average (70% of their mean size), and too low in 16. On the same structures the error was 0.30 eV (55%) in rev-vdW-DF2, 0.28 eV (51%) in RPBE. RPBE has no dispersion term, so can put a state that dispersion binds, as it does a large adsorbed molecule, far too high. The methods' agreement is therefore also counted without it."}], "members": [{"member": "0", "note": "A path with no barrier was found. The rise from the adsorbed complex is unknown."}, {"member": "1", "note": "Its own record lists a doubt. It counts from a metastable form of the surface, which other members may not.", "r²SCAN+rVV10": 0.03, "rev-vdW-DF2": 0.03, "RPBE": 0.01}, {"member": "2", "note": "Its own record lists a doubt.", "r²SCAN+rVV10": 0.42, "rev-vdW-DF2": 0.39, "RPBE": 0.51}], "agreement": {"margin": 0.03, "all methods but RPBE": {"on_each_member's_sign": {"agree": 1, "disagree": 0, "too_close_to_tell": 1}, "on_each_pair's_order": {"agree": 1, "disagree": 0}}, "all methods": {"on_each_member's_sign": {"agree": 1, "disagree": 0, "too_close_to_tell": 1}, "on_each_pair's_order": {"agree": 1, "disagree": 0}}, "rev-vdW-DF2 against r²SCAN+rVV10": {"on_each_member's_sign": {"agree": 1, "disagree": 0, "too_close_to_tell": 1}, "on_each_pair's_order": {"agree": 1, "disagree": 0}, "mean_difference": -0.015, "mean_absolute_difference_as_percent_of_the_mean_size": 6.7, "mean_absolute_difference_in_changes_between_members_as_percent_of_their_mean_size": 7.7}, "RPBE against r²SCAN+rVV10": {"on_each_member's_sign": {"agree": 1, "disagree": 0, "too_close_to_tell": 1}, "on_each_pair's_order": {"agree": 1, "disagree": 0}, "mean_difference": 0.035, "mean_absolute_difference_as_percent_of_the_mean_size": 24.4, "mean_absolute_difference_in_changes_between_members_as_percent_of_their_mean_size": 28.2}}}, {"quantity": "the reaction energy, in eV", "methods_and_checks": [{"for": ["0"], "about": "Plane-wave PAW DFT on slabs in the DFT code, with no zero-point terms. A learned potential proposed the structures, r²SCAN+rVV10 converged them, and any other method is a single point on those. This sort of step missed our check against measurements. Against 10 barriers from the gas to the dissociation of H₂, CH₄ and NH₃ on elemental metals, derived from experiments, r²SCAN+rVV10 was off by 0.34 eV on average (55% of their mean size), and too low in 9. Of 24 differences over 0.3 eV between those cases, r²SCAN+rVV10 had the right sign in 24, and was off by 0.26 eV (35%) on average. Most of the references are for a rigid face, where ours relaxes. That of H₂ on Ru is on the way in from the gas, where ours is a later saddle. No precursor was checked. RPBE has no dispersion term, so can put a state that dispersion binds, as it does a large adsorbed molecule, far too high. The methods' agreement is therefore also counted without it."}, {"for": ["1", "2"], "about": "Plane-wave PAW DFT on slabs in the DFT code, with no zero-point terms. A learned potential proposed the structures, r²SCAN+rVV10 converged them, and any other method is a single point on those. This sort of step hasn't been checked against measurements. Where 17 of our saddles' energies from the gas were set against experiments, mostly for small molecules on silicon and metals, r²SCAN+rVV10 was off by 0.38 eV on average (70% of their mean size), and too low in 16. On the same structures the error was 0.30 eV (55%) in rev-vdW-DF2, 0.28 eV (51%) in RPBE. RPBE has no dispersion term, so can put a state that dispersion binds, as it does a large adsorbed molecule, far too high. The methods' agreement is therefore also counted without it."}], "members": [{"member": "0", "note": "Its own record lists a doubt.", "r²SCAN+rVV10": -3.95, "rev-vdW-DF2": -3.55, "RPBE": -1.69}, {"member": "1", "note": "Its own record lists a doubt. It counts from a metastable form of the surface, which other members may not.", "r²SCAN+rVV10": -0.55, "rev-vdW-DF2": -0.59, "RPBE": -0.71}, {"member": "2", "note": "Its own record lists a doubt.", "r²SCAN+rVV10": 0.31, "rev-vdW-DF2": 0.31, "RPBE": 0.45}], "agreement": {"margin": 0.03, "all methods but RPBE": {"on_each_member's_sign": {"agree": 3, "disagree": 0}, "on_each_pair's_order": {"agree": 3, "disagree": 0}}, "all methods": {"on_each_member's_sign": {"agree": 3, "disagree": 0}, "on_each_pair's_order": {"agree": 3, "disagree": 0}}, "rev-vdW-DF2 against r²SCAN+rVV10": {"on_each_member's_sign": {"agree": 3, "disagree": 0}, "on_each_pair's_order": {"agree": 3, "disagree": 0}, "mean_difference": 0.12, "mean_absolute_difference_as_percent_of_the_mean_size": 9.1, "mean_absolute_difference_in_changes_between_members_as_percent_of_their_mean_size": 10.3}, "RPBE against r²SCAN+rVV10": {"on_each_member's_sign": {"agree": 3, "disagree": 0}, "on_each_pair's_order": {"agree": 3, "disagree": 0}, "mean_difference": 0.747, "mean_absolute_difference_as_percent_of_the_mean_size": 53.2, "mean_absolute_difference_in_changes_between_members_as_percent_of_their_mean_size": 56.8}}}]}